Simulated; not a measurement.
{"formula": "LiCaYBr6", "space_group": "P-31c", "property": "doping limits", "method": {"name": "r²SCAN+rVV10 supercells of the charged native defects, at one k-point, corrected for their size, and set against HSE06's band edges", "program": "VASP 6.6.1, with our DFT code for the band edges and the permittivity, and pydefect 0.10.1 for the correction", "known_error": "Where two crystals' limits differed by 0.75 eV or more, the one with the lower value had reached the higher measured carrier density in 26 of 26 p-type pairs, mostly against three oxides, and 36 of 47 n-type ones, and in wide gaps the limits can be too hopeful by 0.7 eV or more."}, "notes": ["A limit is the Fermi level at which the first of these native defects costs nothing, and says nothing of whether a dopant dissolves or is shallow. The growth may be as rich in Br as the element is at 0 K, and isn't limited by the hot gas.", "The remaining notes are on the crystal's structure and ground state.", "The gap of a halide in r²SCAN+rVV10 is typically 25 to 35% too narrow, by our tests."], "values": {"host_band_gap_eV": 5.22, "p_type_limit_above_valence_band_eV": 0.93, "n_type_limit_below_conduction_band_eV": 0.86, "growth_for_these_limits": "the best for each doping"}, "structure": {"cell": {"a": 6.932, "c": 12.756}, "sites": [["Li", "2c", "1/3", "2/3", 0.25], ["Ca", "2b", 0, 0, 0], ["Y", "2d", "2/3", "1/3", 0.25], ["Br", "12i", 0.0074, 0.3499, 0.127]], "relaxed_in": "r²SCAN+rVV10", "starting_structure": "a calculated one from the Alexandria database"}, "ground_state": {"method": "r²SCAN+rVV10", "program": "our DFT code", "energy_above_hull_meV_per_atom": 9, "magnetic_order": "none"}, "notes_on_the_results": {"notes": ["The limits are from vacancies of Li, Ca, Y and Br; the vacancy of a whole YBr₆ ion; interstitial Li, Ca, Y and Br; the antisites Br on Li, Br on Ca, Br on Y, Li on Br, Ca on Br, Ca on Li, Y on Br, Y on Li, Y on Ca, Li on Ca, Li on Y and Ca on Y. Net charges are in brackets, with any spin. With its electrons paired, each is taken at its usual charges, or, if it has none, at growing charges of both signs, up to one that is too great for it, and beyond 4 only as far as its ions' full charges lead. Unpaired electrons are tried where one of those states has a level for them. A listed state needn't be the defect's stable one anywhere in the gap, and at a high charge may include carriers that the host traps beside it. No molecular ion was calculated as an interstitial. The supercell has 54 atoms, and its images lie 12.0 Å apart. There, at one mean-value k-point, away from Γ, VASP relaxed 99 defect structures with PBEsol, and then, with r²SCAN+rVV10, each defect's best at each charge that it held. A relaxation stops, often at its first step in the second functional, once it is predicted to gain under 4 meV more in the first or 8 meV in the second, and that gain is counted. One that runs out of steps may have up to 50 meV left. The size correction (after Kumagai and Oba) uses a static permittivity of 8.3 to 8.7 by axis.", "Aligned by the mean electrostatic potential, HSE06's valence-band top lies 0.45 eV below r²SCAN+rVV10's, and its conduction-band bottom 0.31 eV above r²SCAN+rVV10's, whose gap is 4.46 eV with the supercell's settings. The chemical potentials are bounded by the crystal's competing phases, calculated in our DFT code with r²SCAN+rVV10 at 0 K. Any lower form of its own formula is ignored. These energies put the crystal 9 meV per atom above its competing phases of other formulas, which is within the functional's error, so it is taken as level with them, which narrows the chemical potentials' range or fixes them.", "p-type limit: 0.93 eV, counted from the valence-band top into the gap. With the Fermi level there, interstitial Li (+) costs nothing. This is with chemical potentials, counted from the elements at 0 K, of −3.47 eV for Li, −6.90 eV for Ca, −8.53 eV for Y and 0.00 eV for Br, in equilibrium with elemental Br, solid LiBr from the Materials Project, solid CaBr₂ from Alexandria and solid YBr₃ (structure by analogy).", "In that growth, with the Fermi level at the valence-band top, the formation energies, in the order in which the donors would pin it, are −0.93 eV for interstitial Li (+), −0.91 eV for Y on Ca (+), −0.85 eV for Ca on Li (+), −1.19 eV for Y on Li (2+), −0.98 eV for interstitial Ca (2+), −0.81 eV for interstitial Y (3+), −0.17 eV for interstitial Br (+), −0.27 eV for Li on Br (2+), 0.28 eV for Y on Br (4+), 0.39 eV for Ca on Br (3+), 0.21 eV for the Br vacancy (+), 1.10 eV for the YBr₆ vacancy (3+), 0.87 eV for Br on Li (2+), 1.57 eV for Br on Li (3+, spin 1/2), 1.12 eV for Br on Ca (2+, spin 1/2), 2.28 eV for Br on Ca (3+), 1.54 eV for Br on Y (2+), 1.89 eV for interstitial Y (2+, spin 1/2), 2.84 eV for Y on Br (3+, spin 1/2), 1.10 eV for Br on Li (+, spin 1/2), 1.32 eV for Br on Ca (+), 1.47 eV for Br on Y (+, spin 1/2), 3.21 eV for Ca on Br (2+, spin 1/2), 2.30 eV for Y on Li (+, spin 1/2), 2.91 eV for interstitial Ca (+, spin 1/2), 6.15 eV for Y on Br (2+, spin 1), 3.38 eV for Li on Br (+, spin 1/2), 6.89 eV for Ca on Br (+) and 9.60 eV for Y on Br (+, spin 1/2). Where a defect costs more at a greater charge, by these energies it never takes that charge with the Fermi level in the gap. Interstitial Li (+) has 6 Br at 2.66 to 2.75 Å.", "n-type limit: 0.86 eV, counted from the conduction-band bottom into the gap. With the Fermi level there, Li on Ca (−) costs nothing. This is with chemical potentials, counted from the elements at 0 K, of −0.80 eV for Li, −1.56 eV for Ca, −0.52 eV for Y and −2.67 eV for Br, in equilibrium with solid LiBr from the Materials Project, solid CaBr₂ from Alexandria, solid YBr₃ (structure by analogy) and solid Y₂Br₅ (structure by analogy). The limit depends on how stable solid CaBr₂, solid YBr₃ and solid Y₂Br₅ really are, for which only a predicted structure was used.", "In that growth, with the Fermi level at the conduction-band bottom, the formation energies, in the order in which the acceptors would pin it, are −0.86 eV for Li on Ca (−), −0.76 eV for the Li vacancy (−), −0.72 eV for Ca on Y (−), −1.19 eV for the Ca vacancy (2−), −0.76 eV for Li on Y (2−), −0.28 eV for Br on Li (2−), 0.22 eV for the Y vacancy (3−), 0.33 eV for interstitial Br (−), 2.65 eV for Br on Y (4−), 2.25 eV for Br on Ca (3−), 1.16 eV for the Br vacancy (−), 3.80 eV for Br on Y (3−, spin 1/2), 2.82 eV for Br on Ca (2−, spin 1/2), 3.08 eV for Y on Br (2−), 3.31 eV for the Y vacancy (2−, spin 1/2), 5.59 eV for Br on Y (2−), 2.86 eV for Y on Br (−, spin 1/2), 3.01 eV for the Ca vacancy (−, spin 1/2), 3.07 eV for Li on Y (−, spin 1/2), 3.07 eV for Br on Li (−, spin 1/2), 5.28 eV for Br on Ca (−) and 9.09 eV for Br on Y (−, spin 1/2). Where a defect costs more at a greater charge, by these energies it never takes that charge with the Fermi level in the gap. For a lower form of Br on Y (4−) there is only a rough estimate from PBEsol, by which it would pin the Fermi level later. Li on Ca (−) has 6 Br at 2.86 Å, where Ca had 6 Br at 2.90 Å.", "HSE06 often falls short in a gap this wide. DD-RSH-CAM, a hybrid whose exact exchange follows the crystal's screening in r²SCAN, puts the band edges 6.8 eV apart, by our DFT code and without spin–orbit coupling. With its edges in place of HSE06's, the same defects would give a p-type limit of 1.82 eV and an n-type limit of 1.53 eV. In our tests on four oxides and nitrides, published n-type limits lay within about 0.2 eV of DD-RSH-CAM's, and three p-type ones between the two hybrids'.", "Br on Li (4+), Br on Y (4+), Br on Y (3+), Li on Br (4+) and Li on Br (3+) are left out, since each doesn't hold that charge here, and takes electrons from the valence band or from distant atoms. Interstitial Br (2−), Br on Li (4−), Br on Li (3−), Li on Br (2−), Li on Br (−), Ca on Br (−), Y on Br (4−) and Y on Br (3−) are left out, since each doesn't hold that charge here, and gives electrons to the conduction band or to distant atoms. Whether a defect holds a charge was tested only in PBEsol or r²SCAN, so a state that is left out might be held with the Fermi level between r²SCAN's band edge and HSE06's. A hole or an electron in a wide orbital that is made of a band's own states is taken to move with that band's edge from r²SCAN to HSE06. The formation energies above include that change, which is 0.45 eV for Br on Li (3+, spin 1/2) and 0.90 eV for Br on Ca (3+)."]}, "run_times": {"this_property": ["Our DFT code, r²SCAN single point, 2 runs (18 atoms): 13 s (32 k-points) and 17 s (75 k-points) on 4 vCPUs (Intel Xeon).", "Our DFT code, r²SCAN single point with band energies (18 atoms, 32 k-points, bands at 25 k-points): 7 s on 16 vCPUs (Intel Xeon).", "Our DFT code, r²SCAN single point with band energies, 2 runs (18 atoms): 18 s (48 k-points, bands at 4 k-points) and 19 s (32 k-points, bands at 9 k-points) on 4 vCPUs (Intel Xeon).", "Our DFT code, HSE06 single point (18 atoms, 12 k-points): 29 s on 16 vCPUs (Intel Xeon).", "Our DFT code, r²SCAN DFPT Γ-point phonons, permittivity and Born charges with their ground state (18 atoms, 32 k-points, further k-points of its own for the field's response): 39 s on 16 vCPUs (Intel Xeon).", "pydefect, finite-size charge corrections, 151 runs: 2 to 4 s each on 4 vCPUs, summing to 6.3 min.", "Our DFT code, r²SCAN DFPT permittivity and Born charges with their ground state (18 atoms, 32 k-points, further k-points of its own for the field's response): 17 s on 16 vCPUs (Intel Xeon).", "Our DFT code, RPA@r²SCAN dielectric matrix at one q-point with its ground state (18 atoms, 4 k-points, 2,215 empty bands, 100 eV screening cutoff): 3.6 min on 16 vCPUs (Intel Xeon).", "Our DFT code, DD-RSH-CAM single point (18 atoms, 12 k-points): 59 s on 16 vCPUs (Intel Xeon).", "Its runs, timed or not, include those on the perfect crystal, and any on an element, but not those behind its hull of competing phases."]}}